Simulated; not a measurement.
{"formula": "La2PdPt3Al2", "space_group": "P3m1", "property": "plasma frequency and Fermi velocity", "method": {"name": "r²SCAN", "program": "The DFT code and BoltzTraP2 26.3.1", "known_error": "In our tests on 28 metals, its plasma frequencies missed the measured ones by 13% in the median and were mostly too high, most of all in the magnets Fe and FeSn, at 1.7 and 2.6 times the measured."}, "notes": ["BoltzTraP2 interpolated the bands from 365 irreducible k-points. The sums over the Fermi surface are at 300 K, without spin–orbit coupling. The plasma frequency is Drude's, unscreened. All electrons are taken to have one mean free path λ, which isn't calculated. Correlations that make electrons heavier are left out."], "structure": {"cell": {"a": 4.367, "c": 10.074}, "sites": [["La", "1a", 0, 0, 0], ["La", "1b", "1/3", "2/3", 0.4954], ["Pd", "1a", 0, 0, 0.6808], ["Pt", "1a", 0, 0, 0.3188], ["Pt", "1b", "1/3", "2/3", 0.1844], ["Pt", "1b", "1/3", "2/3", 0.8074], ["Al", "1c", "2/3", "1/3", 0.2486], ["Al", "1c", "2/3", "1/3", 0.755]], "relaxed_in": "r²SCAN", "starting_structure": "a calculated one from the Open Quantum Materials Database"}, "values": {"plasma_frequency_eV": 4.4, "rms_fermi_velocity_1e5_m_per_s": 5.71, "resistivity_times_mean_free_path_1e-16_ohm_m2": 15.8, "lowest_plasma_frequency_eV": 3.73, "highest_plasma_frequency_eV": 4.69, "resistivity_times_mean_free_path_along_best_axis_1e-16_ohm_m2": 14.2, "resistivity_times_mean_free_path_along_worst_axis_1e-16_ohm_m2": 20.6}, "ground_state": {"method": "r²SCAN", "program": "dft", "energy_above_hull_meV_per_atom": 52, "magnetic_order": "none"}, "notes_on_the_results": {"notes": ["The plasma frequency is 4.69 eV in the ab plane and 3.73 along c, with a root mean square of 4.40. On their own k-mesh, these sums have 0.47 states per eV and atom at the Fermi level.", "The resistivity times λ is 14.2 × 10⁻¹⁶ Ω m² in the ab plane and 20.6 along c, with a harmonic mean of 15.8."]}, "run_times": {"this_property": ["r²SCAN single point with band energies (8 atoms, 324 k-points, bands at 60 k-points): 22 s on 4 vCPUs (AMD EPYC).", "r²SCAN single point with band energies, 4 runs (8 atoms, 324 k-points): from 10 s (bands at 165 k-points) to 17 s (bands at 320 k-points) on 16 vCPUs (AMD EPYC), summing to 57 s.", "BoltzTraP2, band interpolation and Boltzmann transport, 3 runs (8 atoms): from 9 s (5 bands, 60 irreducible k-points) to 10 s (6 bands, 365 irreducible k-points) on 4 vCPUs (AMD EPYC), summing to 29 s.", "Together these used 19 vCPU-minutes."]}}